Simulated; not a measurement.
{"formula": "NH6AsO4", "space_group": "I-42d", "property": "band gap under pressure", "method": {"name": "r²SCAN, from cells of slightly less and more volume with the shape and atoms relaxed, at 0 K", "program": "dft", "known_error": "In our tests of r²SCAN on nine mostly stiff crystals without moments, the gap's dE/d ln V was on average 1.0 eV from the measured one and its dE/dP 7 meV per GPa, though a soft crystal's error per GPa can be many times that."}, "notes": ["The remaining notes are on the crystal's structure and ground state.", "The gap in r²SCAN is typically 20 to 30% too narrow, by our tests."], "caution": "Some of these results are doubtful; see the notes after them.", "structure": {"cell": {"a": 7.913, "c": 7.03}, "sites": [["N", "4a", 0, 0, 0], ["H", "8d", 0.3586, 0.25, 0.125], ["H", "16e", 0.061, 0.5835, 0.1626], ["As", "4b", 0, 0, 0.5], ["O", "16e", 0.0983, 0.6457, 0.888]], "relaxed_in": "r²SCAN", "starting_structure": "a calculated one from the Materials Project"}, "values": {"gap_slope_with_pressure_meV_per_GPa": 58.6, "gap_slope_with_log_volume_eV": -1.24, "least_direct_gap_slope_with_log_volume_eV": -1.43, "hydrostatic_bulk_modulus_GPa": 21.2}, "ground_state": {"method": "r²SCAN", "program": "dft", "energy_above_hull_meV_per_atom": 52, "band_gap_eV": 4.92, "magnetic_order": "none"}, "notes_on_the_results": {"notes": ["With 2% less and more volume (steps of 0.02 in ln V), and the shape and atoms relaxed, the pressure changes by +0.45 and −0.39 GPa, which is a bulk modulus of 21.2 GPa. Each 1% of volume changes a by 0.41% and c by 0.18%.", "The r²SCAN gap changes by +25 meV when squeezed and by −24 meV when stretched, so dE/d ln V is −1.24 eV and dE/dP is 58.6 meV per GPa.", "The least direct gap changes by +29 meV when squeezed and by −28 meV when stretched, so its dE/d ln V is −1.43 eV and its dE/dP is 67.7 meV per GPa.", "A small strain leads to a lower energy, so the structure may be unstable, and these results are for it with its symmetry kept.", "The remaining notes are on the crystal's structure and ground state.", "Another structure of this formula, one from the Materials Project in space group I-42d too but with its atoms arranged differently, lies 18 meV per atom below the crystal."]}, "run_times": {"this_property": ["r²SCAN relaxation in a fixed cell, 5 runs (24 atoms, 192 k-points): from 7 s (1 step) to 18 s (6 steps) on 16 vCPUs (AMD EPYC), summing to 65 s.", "r²SCAN single point with band energies (24 atoms, 45 k-points, bands at 39 k-points): 17 s on 4 vCPUs (AMD EPYC).", "r²SCAN single point with band energies, 2 runs (24 atoms, 45 k-points, bands at 39 k-points): 7 s each on 16 vCPUs (AMD EPYC).", "Together these used 22 vCPU-minutes."]}}